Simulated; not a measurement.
{"formula": "Y6Pd2Al", "space_group": "Immm", "property": "electric field gradients and quadrupole couplings", "method": {"name": "r²SCAN", "program": "our DFT code", "known_error": "In our tests on 74 crystals, 83 quadrupole couplings of various elements lay typically 10% from the measured ones, and within 25% four times in five, though small ones can be far off."}, "notes": ["The gradients are for atoms at rest. Vzz is the tensor's principal value of largest size. A coupling is the size of eQVzz/h, for the isotope's tabulated quadrupole moment Q (Stone, IAEA, INDC(NDS)-0833, 2021). A site's number counts its element's sites in the structure's order."], "caution": "Some of these results are doubtful; see the notes after them.", "structure": {"cell": {"a": 9.456, "b": 9.77, "c": 10.311}, "sites": [["Y", "8l", 0, 0.3063, 0.2364], ["Y", "8m", 0.1996, 0, 0.1708], ["Y", "8n", 0.2871, 0.3201, 0], ["Pd", "4g", 0, 0.1594, 0], ["Pd", "4i", 0, 0, 0.3667], ["Al", "2b", 0, 0.5, 0.5], ["Al", "2d", 0.5, 0, 0.5]], "relaxed_in": "r²SCAN", "starting_structure": "a calculated one from the Alexandria database"}, "values": {"sites": {"Y1": {"Vzz_1e21_V_per_m2": 4.67, "asymmetry": 0.75}, "Y2": {"Vzz_1e21_V_per_m2": -1.2, "asymmetry": 0.75}, "Y3": {"Vzz_1e21_V_per_m2": -7.38, "asymmetry": 0.28}, "Pd1": {"Vzz_1e21_V_per_m2": 15.8, "asymmetry": 0.31, "isotope": "105Pd", "quadrupole_coupling_size_MHz": 252, "highest_NQR_line_MHz": 74.2}, "Pd2": {"Vzz_1e21_V_per_m2": -14.8, "asymmetry": 0.65, "isotope": "105Pd", "quadrupole_coupling_size_MHz": 236, "highest_NQR_line_MHz": 66.3}, "Al1": {"Vzz_1e21_V_per_m2": 0.89, "asymmetry": 0.69, "Vzz_axis": "along b", "isotope": "27Al", "quadrupole_coupling_size_MHz": 3.14, "highest_NQR_line_MHz": 0.876}, "Al2": {"Vzz_1e21_V_per_m2": 1.03, "asymmetry": 0.01, "Vzz_axis": "along b (towards a neighbouring Pd)", "isotope": "27Al", "quadrupole_coupling_size_MHz": 3.64, "highest_NQR_line_MHz": 1.09}}}, "ground_state": {"method": "r²SCAN", "program": "our DFT code", "energy_above_hull_meV_per_atom": 4, "magnetic_order": "none"}, "notes_on_the_results": {"notes": ["By Löwdin's projections, Al1's p orbital along the axis of Vzz holds 0.92 electrons, and the two across it 0.94 each on average; Al2's p orbital along the axis of Vzz holds 0.81 electrons, and the two across it 0.89 each on average. These counts move charge from anions to cations, so they compare only between sites with like neighbours, and to about 0.03 electron. In our tests an imbalance of under 0.2 electron followed the gradient poorly.", "The gradient at Pd1 and Pd2 is what is left of large parts that cancel. In our repeats of gradients over 0.3 × 10²¹ V/m² that passed our other checks, our DFT code's and VASP's sizes differed by over a quarter at 3 of 36 sites of Pd and 12 of 55 of Pt.", "At Y1, Y2, Y3, Pd1 and Pd2, a coarser mesh of k-points may change the gradient by up to a quarter, or by 0.04 × 10²¹ V/m² where it is small."]}, "run_times": {"this_property": ["Our DFT code, r²SCAN single point with electric field gradients, 2 runs (18 atoms): 13 s (192 k-points) and 31 s (500 k-points) on 16 vCPUs.", "Our DFT code, r²SCAN single point (18 atoms, 192 k-points): 20 s on 16 vCPUs (AMD EPYC).", "Together these used 17 vCPU-minutes."]}}